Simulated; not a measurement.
{"formula": "LaCuTeS", "space_group": "R-3m", "property": "spin–orbit splittings at the band edges", "method": {"name": "r²SCAN with spin–orbit coupling", "program": "dft", "known_error": "In our tests on 11 semiconductors with no atom heavier than tellurium, r²SCAN's split-off energies were typically 5% under the measured ones (in Carrier and Wei, arXiv:cond-mat/0403409), while its gaps are usually too narrow, and its spin splittings have had only one test against measurement (Sakano et al., arXiv:1205.3005)."}, "notes": ["The bands, and so the gap, were made self-consistent with spin–orbit coupling, with no atom moved.", "The crystal has an inversion, which with time reversal keeps every level twofold, so no band's spins are split.", "Coordinates of k are in the reciprocal axes of the conventional cell.", "The remaining notes are on the crystal's structure and ground state.", "r²SCAN+rVV10 puts Cu's and Ag's filled d levels too high, so such a compound's gap is typically 0.6 to 1.1 eV too narrow, and can close.", "With spin–orbit coupling a gap in r²SCAN+rVV10 is usually too narrow, so it needn't be nearer the real one than the gap without."], "structure": {"cell": {"a": 4.542, "c": 34.372}, "sites": [["La", "6c", 0, 0, 0.1103], ["Cu", "6c", 0, 0, 0.302], ["Te", "6c", 0, 0, 0.3807], ["S", "6c", 0, 0, 0.1968]], "relaxed_in": "r²SCAN+rVV10", "starting_structure": "a calculated one from the Alexandria database"}, "values": {"r²SCAN_gap_without_the_coupling_eV": 0.98, "r²SCAN_gap_with_the_coupling_eV": 0.87, "valence_top_at": "zone-boundary point k = (0, 0, 1.5)", "conduction_bottom_at": "zone-boundary point k = (0, 0, 1.5)", "valence_spin_splitting_meV": 0, "valence_spin_splitting_coefficient_α_eV_Å": 0, "conduction_spin_splitting_meV": 0, "conduction_spin_splitting_coefficient_α_eV_Å": 0}, "ground_state": {"method": "r²SCAN+rVV10", "program": "dft", "energy_above_hull_meV_per_atom": 112, "magnetic_order": "none"}, "notes_on_the_results": {"notes": ["Without the coupling, neither edge is a threefold level that lies clear of the other bands, so no split-off energy is given.", "The remaining notes are on the crystal's structure and ground state.", "The crystal lies 112 meV per atom above another structure of this formula, a measured one (COD 4322569) in space group P2_1/c."]}, "run_times": {"this_property": ["r²SCAN single point, 2 runs (8 atoms): 7 s (50 k-points) and 8 s (242 k-points) on 4 vCPUs (AMD EPYC).", "r²SCAN single point with band energies, 2 runs (8 atoms, 121 k-points): 10 s (bands at 14 k-points) and 16 s (bands at 88 k-points) on 4 vCPUs (AMD EPYC).", "r²SCAN+SOC single point with band energies (8 atoms, 100 k-points, with a search for the band edges over many further k-points): 10 s on 16 vCPUs (AMD EPYC).", "Together these used 5.4 vCPU-minutes."]}}